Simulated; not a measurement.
{"formula": "Pd4Zn3Si", "space_group": "I4/mmm", "property": "orbital make-up of the electronic states", "method": {"name": "r²SCAN, with Löwdin's projections of the states", "program": "our DFT code", "known_error": "In our tests on 61 crystals, our DFT code and VASP agreed within 0.05 eV on a centre and 1 point on a share nine times in ten, but another choice of orbitals often changes a share by 10 to 60% of itself, and typically moves a centre by 0.1 eV, or by 0.3 for an early metal's d and 0.7 for a metal's p."}, "notes": ["Our DFT code projects the states on free atoms' orbitals, made orthogonal by Löwdin's method, and our own script averages over energy, so counts and shares are approximate.", "A shell's centre is the mean energy of the middle 80% of its filled states, over all its element's atoms, and its marks are the means around their 10% and 90% points. Its count includes its share of the bonds, so a formally empty shell has one too.", "In our tests against measurement (in arXiv:1505.05245 and arXiv:2007.11150), r²SCAN put the d states of Zn and Cd 1.6 to 3.2 eV too high.", "Energies are from the Fermi level, and states are counted down to −12 eV, or −17 for Zn 3d and Si 3p. A shell may have gaps between its marks, so its centre is a mean and needn't be a level. Weight in a distant band can pull a mark far out, and the centre too.", "Densities of states are of both spins, and are converged to about 5%, except beside narrow peaks and in dips. Those at the Fermi level are averaged over about 0.1 eV, so beside a steep edge they take in its tail."], "caution": "Some of these results are doubtful; see the notes after them.", "structure": {"cell": {"a": 4.173, "c": 12.73}, "sites": [["Pd", "8g", 0, 0.5, 0.1187], ["Zn", "2a", 0, 0, 0], ["Zn", "4e", 0, 0, 0.2481], ["Si", "2b", 0, 0, 0.5]], "relaxed_in": "r²SCAN", "starting_structure": "a calculated one from the Alexandria database"}, "values": {"filled_shells": {"Pd 4d": {"electrons_per_atom": 9.5, "centre_eV": -3.69, "lower_mark_eV": -6.1, "upper_mark_eV": -2.1}, "Zn 3d": {"electrons_per_atom": 10.0, "centre_eV": -7.69, "lower_mark_eV": -8.0, "upper_mark_eV": -6.8}, "Si 3p": {"electrons_per_atom": 3.1, "centre_eV": -4.49, "lower_mark_eV": -7.7, "upper_mark_eV": -0.6}}, "states_at_the_fermi_level_per_eV_per_atom": 0.37, "mean_states_per_eV_per_atom_in_ranges_from_the_fermi_level": {"−1.5 to 0 eV": 0.31, "−0.3 to 0 eV": 0.42, "0 to 0.3 eV": 0.35, "0 to 1.5 eV": 0.29}, "shares_at_the_fermi_level_percent": {"Pd 4d": 36, "Si 3p": 18, "Zn 3d": 1, "the rest": 46}, "states_at_the_fermi_level_per_eV_per_atom_of_its_element": {"Pd 4d": 0.27, "Zn 3d": 0.007, "Si 3p": 0.52}}, "ground_state": {"method": "r²SCAN", "program": "our DFT code", "energy_above_hull_meV_per_atom": 35, "magnetic_order": "none"}, "notes_on_the_results": {"notes": ["Within 1.5 eV of the Fermi level the density of states, per eV and atom and averaged over about 0.1 eV, is highest (0.43) at −0.20 eV. Within 1.5 eV of the Fermi level it is lowest (0.20) at −1.40 eV.", "The rest of the states lies in shells that aren't named, such as most elements' outer s, or in no orbital, as between the atoms. At the Fermi level it is so large that the named shells are a poor description. Most metals' empty p shells aren't projected on, so their neighbours' counts and shares take in part of that weight."]}, "run_times": {"this_property": ["Our DFT code, r²SCAN single point with density of states (8 atoms, 9×9×9 k-mesh, 17×17×17 k-mesh for the density of states): 19 s on 16 vCPUs (AMD EPYC)."]}}